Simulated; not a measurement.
{"formula": "La6MgAg", "space_group": "I4/mmm", "property": "relaxed structure and formation energy", "method": {"name": "r²SCAN", "program": "dft", "known_error": "On alloys and other crystals with few anions or none in our tests, it missed measured formation enthalpies by 0.05 eV per atom and volumes by 1.5% on average. Its competing phases and elements may have used any of our builds. Put on one zero, their energies agreed within 0.13 meV per atom in nine of ten, but about one magnetic run in fifty ended in another state."}, "notes": ["The hull is built from a list of measured and predicted phases of these elements, in the same method. Most of those were relaxed by a learned potential and then loosely by DFT, which in a few left the potential's cell as it was.", "In our tests the cohesive energies of 22 transition metals missed by 0.4 eV per atom on average, and a compound carries its elements' errors in proportion.", "The states at the Fermi level are averaged over about 0.1 eV.", "A label such as La1 counts that element's sites, in the structure's order.", "The formation energy is relative to double hcp La, hcp Mg and fcc Ag.", "Our list of phases has no other structure of this formula, so none was compared.", "r²SCAN can give a metal moments that are too large, or that the real one lacks, and can choose the wrong order."], "structure": {"cell": {"a": 5.465, "c": 18.31}, "sites": [["La", "4e", 0, 0, 0.2483], ["La", "8g", 0, 0.5, 0.1086], ["Mg", "2a", 0, 0, 0], ["Ag", "2b", 0, 0, 0.5]], "relaxed_in": "r²SCAN", "before_relaxation": {"source": "a calculated one from the Alexandria database", "space_group": "I4/mmm", "cell": {"a": 5.358, "c": 18.367}, "sites": [["La", "4e", 0, 0, 0.2484], ["La", "8g", 0, 0.5, 0.1116], ["Mg", "2a", 0, 0, 0], ["Ag", "2b", 0, 0, 0.5]]}}, "values": {"formation_energy_eV_per_atom": -0.09, "energy_above_hull_meV_per_atom": 18, "cohesive_energy_eV_per_atom": 3.61, "band_gap_eV": 0.0, "states_at_fermi_level_per_eV_per_atom": 0.93, "unenhanced_sommerfeld_coefficient_mJ_per_K2_per_mol_of_atoms": 2.19, "density_g_per_cm3": 5.86, "volume_Å3_per_atom": 34.18, "magnetic_order": "antiferromagnetic", "kind_of_order_is_decided_in_this_method": true, "net_moment_μB_per_formula_unit": 0.0, "dimensions_of_bonding": 3, "is_polar": false, "nearest_neighbours_Å": {"La–Ag": 3.38, "La–Mg": 3.38, "La–La": 3.74}, "neighbours": {"La1": "12 La (4 at 3.74, 4 at 3.79 and 4 at 3.86 Å) [cuboctahedron]", "La2": "2 Mg at 3.38 Å, 2 Ag at 3.38 Å and 9 La at 3.74 to 3.98 Å", "Mg": "8 La at 3.38 Å", "Ag": "8 La at 3.38 Å"}, "shortest_distances_of_other_pairs_Å": {"Mg–Ag": 3.86}, "lowest_mixture_of_other_formulas": [{"formula": "La4Mg", "space_group": "I4/mmm", "share_of_atoms": 0.625, "formation_energy_eV_per_atom": -0.065, "structure_is_from": "the Materials Project"}, {"formula": "La2Ag", "space_group": "Pnma", "share_of_atoms": 0.375, "formation_energy_eV_per_atom": -0.181, "structure_is_by_analogy": true}], "energy_above_that_mixture_meV_per_atom": 18}, "notes_on_the_results": {"notes": ["DFT reaches this structure both by itself and after a learned potential has taken the relaxation's first steps. No distortion of lower symmetry was looked for, except any that an order of spins or orbitals brings, so the crystal may be unstable against one."]}, "run_times": {"relaxation_and_ground_state": ["The learned potential PET-MAD, first guess at the structure, which DFT may not use (8 atoms): 13 s on 4 vCPUs (AMD EPYC).", "r²SCAN single point, 13 runs: from 8 s (8 atoms, 128 k-points, light settings) to 62 s (8 atoms, 147 k-points, spin-polarised, light settings) on 4 vCPUs (AMD EPYC), summing to 6.6 min.", "r²SCAN single point (16 atoms, 243 k-points, spin-polarised): 48 s on 16 vCPUs (AMD EPYC).", "r²SCAN relaxation, 3 runs (spin-polarised): from 23 s (8 atoms, 147 k-points, 8 steps) to 39 s (16 atoms, 100 k-points, 5 steps) on 16 vCPUs (AMD EPYC), summing to 93 s.", "r²SCAN relaxation, 4 runs (8 atoms): from 11 s (147 k-points, 2 steps) to 33 s (75 k-points, spin-polarised, 2 steps) on 4 vCPUs (AMD EPYC), summing to 97 s.", "r²SCAN single point with band energies (16 atoms, 243 k-points, bands at 66 k-points, spin-polarised): 57 s on 16 vCPUs (Intel Xeon).", "Together these used 87 vCPU-minutes."]}}